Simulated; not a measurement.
{"formula": "BaRhZn3", "space_group": "C2/m", "property": "Bader charges", "method": {"name": "r²SCAN, with Bader's analysis of the density", "program": "our DFT code", "known_error": "In our tests on over 100 crystals, our DFT code's and VASP's mean charges of an element differed by 0.01 e in the median, and by about 0.3 e at most, in perchlorates, where our DFT code's match a calculation with all the electrons."}, "notes": ["Sites are numbered by element in the order of the structure's list, and are given only where an element's atoms differ by 0.05 e or more.", "A Bader charge is not an oxidation state: in a salt it's usually smaller, and in an alloy it also counts how the atoms share the space.", "Our own script averages the atoms' charges, and gives any maximum of the density on a bond between two like atoms of a non-metal or metalloid to those atoms.", "Electrons between the atoms, as in an electride, count as an atom's unless the density has a maximum there."], "values": {"mean_charges_e": {"Ba": 1.21, "Rh": -0.98, "Zn": -0.08}, "charges_of_unlike_sites_e": {"Zn1": -0.15, "Zn2": -0.1, "Zn3": 0.12, "Zn4": -0.23}, "mean_basin_volumes_Å3": {"Ba": 28.9, "Rh": 22.9, "Zn": 19.1}}, "structure": {"cell": {"a": 11.531, "b": 4.404, "c": 9.295, "beta": 112.31}, "sites": [["Ba", "4i", 0.3433, 0, 0.2238], ["Rh", "4i", 0.0982, 0, 0.3069], ["Zn", "2a", 0, 0, 0], ["Zn", "2c", 0, 0, 0.5], ["Zn", "4i", 0.2978, 0, 0.5673], ["Zn", "4i", 0.413, 0, 0.8603]], "relaxed_in": "r²SCAN", "starting_structure": "a calculated one from the Alexandria database"}, "ground_state": {"method": "r²SCAN", "program": "our DFT code", "energy_above_hull_meV_per_atom": 57, "magnetic_order": "none"}, "notes_on_the_results": {"notes": ["The remaining notes are on the crystal's structure and ground state.", "The crystal lies 57 meV per atom above another structure of this formula, one from OQMD in space group Imma."]}, "run_times": {"this_property": ["Our DFT code, r²SCAN single point with Bader charges (10 atoms, 480 k-points): 15 s on 16 vCPUs (Intel Xeon)."]}}